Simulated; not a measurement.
{"material": "amorphous Sb₁₇Ge₉Se₆₄Te₁₀", "nominal_atomic_percent": {"Ge": 9.0, "Sb": 17.0, "Se": 64.0, "Te": 10.0}, "how_its_cells_were_made": "A learned potential (a NEP) cooled 6 melts of about 100 atoms (starting temperature 1200 K) at 0.7 K/ps, under 0.3 GPa, and another, PET-MAD, annealed them. VASP, in r²SCAN+rVV10 without spin, then relaxed each glass's atoms and volume at 0 K. The melts were cooled under a load, which was chosen to bring six trial glasses near their measured densities. So fast a quench leaves more disorder than a real glass has, and the composition may really crystallise or unmix.", "cell": "Number 4 of 6. One cell's values scatter about the glass's.", "atoms_in_the_cell": {"Ge": 9, "Sb": 18, "Se": 66, "Te": 10}, "structure": {"method": "A learned potential's quench, last relaxed in r²SCAN+rVV10 by our DFT code.", "cubic_cell_side_angstrom": 14.706, "positions_angstrom": {"Ge": [[6.64, 12.93, 2.48], [3.79, 12.83, 10.85], [12.57, 13.45, 5.57], [0.78, 7.68, 11.02], [6.92, 10.9, 5.88], [8.36, 4.11, 4.32], [9.49, 5.94, 10.37], [7.43, 10.62, 14.58], [3.89, 0.18, 2.12]], "Sb": [[4.55, 8.7, 14.23], [7.74, 5.56, 13.47], [5.82, 3.13, 6.92], [6.69, 6.91, 2.6], [10.83, 6.08, 2.58], [1.12, 2.41, 2.64], [6.17, 0.8, 9.94], [4.17, 10.3, 8.11], [4.51, 0.67, 13.22], [1.25, 13.14, 5.28], [14.57, 8.67, 0.33], [9.2, 13.68, 5.59], [13.19, 11.02, 11.43], [4.37, 5.94, 10.4], [1.47, 6.1, 2.91], [12.84, 7.0, 7.41], [12.76, 9.2, 4.38], [2.1, 6.94, 6.73]], "Se": [[1.45, 1.18, 7.83], [2.39, 11.87, 9.22], [4.3, 12.58, 2.47], [9.29, 3.86, 9.31], [8.51, 0.36, 8.89], [8.33, 2.65, 6.14], [11.37, 9.0, 6.56], [2.22, 4.4, 10.66], [11.08, 8.7, 2.49], [11.16, 0.0, 6.96], [6.66, 9.42, 12.71], [14.68, 13.07, 10.77], [0.56, 5.73, 9.61], [10.14, 0.5, 0.23], [13.69, 6.8, 4.75], [2.52, 0.5, 0.2], [2.97, 0.35, 11.17], [10.27, 5.66, 12.65], [5.32, 0.64, 7.49], [0.39, 3.68, 4.84], [13.7, 13.21, 0.14], [11.64, 3.75, 8.94], [10.99, 12.51, 4.08], [11.08, 7.53, 9.65], [7.86, 11.27, 3.66], [2.99, 1.12, 4.07], [0.88, 10.23, 13.19], [5.22, 6.31, 0.49], [14.26, 9.3, 9.78], [3.47, 6.36, 4.53], [7.12, 0.37, 3.37], [7.5, 7.29, 10.17], [5.99, 12.74, 10.11], [14.14, 2.08, 10.88], [11.84, 4.69, 6.8], [9.3, 6.28, 4.67], [6.29, 4.39, 3.23], [14.02, 11.91, 6.61], [4.37, 6.3, 7.84], [9.83, 10.61, 14.48], [4.52, 3.34, 13.06], [13.75, 4.37, 1.47], [4.86, 11.98, 6.2], [2.93, 4.14, 1.64], [6.61, 8.59, 6.25], [7.87, 3.02, 13.84], [11.6, 11.59, 9.32], [3.97, 11.91, 13.08], [9.57, 3.2, 2.46], [5.91, 9.74, 1.52], [10.11, 0.07, 10.62], [2.11, 8.32, 1.61], [14.52, 6.86, 13.02], [14.16, 0.16, 4.53], [2.12, 9.52, 6.69], [1.8, 12.28, 13.99], [13.97, 1.66, 8.58], [6.2, 3.67, 9.41], [9.4, 13.11, 12.07], [8.76, 11.65, 7.17], [5.89, 1.33, 1.57], [7.35, 12.99, 0.2], [1.33, 11.69, 3.09], [8.77, 6.84, 0.9], [11.46, 2.32, 3.55], [3.1, 8.21, 11.03]], "Te": [[9.48, 10.96, 10.47], [13.69, 2.41, 14.62], [10.29, 9.11, 12.49], [13.2, 14.7, 12.06], [8.67, 8.12, 7.93], [2.28, 4.4, 13.67], [13.73, 11.52, 2.05], [12.24, 0.5, 1.67], [10.5, 2.81, 13.67], [2.09, 3.38, 6.71]]}}, "density": {"method": "The volume that VASP's r²SCAN+rVV10 gave after the learned potential's quench.", "known_error": "It was about 4% under the measured density in 32 chalcogenide glasses and films.", "g_per_cm3": 4.87}, "thermal_conductivity": {"method": "Calculated by the harmonic theory of Allen and Feldman, in r²SCAN+rVV10 without spin, by our plane-wave PAW DFT code. That relaxed the cell's atoms again at its volume, to 0.003 eV/Å, and found its force constants by perturbation theory, at 300 eV and Γ. They were interpolated to 4×4×4 wavevectors, with the long-ranged forces of the Born charges. A mode's diffusivity sums its couplings to the others by the heat flux, and we gave that sum's delta function a Gaussian's standard deviation of 0.33 meV, which is four spacings of the lower half of the modes. The modes have Bose–Einstein statistics, and the structure is frozen at every temperature. Anharmonicity, the long free paths of sound waves, any electrons' heat and a film's interfaces are left out.", "known_error": "It usually reads low, and it failed its check on changes. For about 35 chalcogenide glasses and films at room temperature, it gave a median of about 0.75 of the measured value, and 0.6 to 1.15 for eight in ten. Most bulk selenides read about 0.7, as did Ge₂Sb₂Te₅, the best-measured film, while one laboratory's films and two Te-rich glasses mostly read high. It followed the changes among bulk Ge–Ga–Se glasses, but among like tellurides it did worse than assuming none. Other temperatures are unchecked, and many such glasses soften or crystallise below 600 K.", "at_300_k_w_per_m_k": 0.148, "along_x_y_and_z_at_300_k_w_per_m_k": [0.133, 0.154, 0.158], "by_temperature_w_per_m_k": {"100 K": 0.137, "150 K": 0.143, "200 K": 0.146, "250 K": 0.147, "300 K": 0.148, "400 K": 0.149, "500 K": 0.149, "600 K": 0.15}}, "dielectric_response": {"method": "Perturbation theory in r²SCAN+rVV10 by our DFT code, on one shifted k-point, with the ions' part from the harmonic modes at Γ. One soft mode can dominate that part in a cell.", "known_error": "These weren't checked against measurements, and defect levels in a quenched cell's gap can inflate them. In 99 chalcogenide cells the electronic constant was a median 6% above that of a method in VASP, and the static one 9%.", "electronic_dielectric_constant": 9.59, "static_dielectric_constant": 19.3, "mean_born_charges_e": {"Ge": 2.55, "Sb": 3.08, "Se": -1.39, "Te": 1.36}}, "run_times": ["r²SCAN+rVV10 relaxation, perturbation theory with a field and Allen–Feldman sums in our DFT code (103 atoms): 3,209 s on 16 vCPUs (AMD EPYC)."]}